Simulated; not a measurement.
{"formula": "TlNiVBr6", "space_group": "C2", "property": "Bader charges", "method": {"name": "r²SCAN+U+rVV10 (U = 2.4 eV on Ni and 1 eV on V), with Bader's analysis of the density", "program": "our DFT code", "known_error": "In our tests on over 100 crystals, our DFT code's and VASP's mean charges of an element differed by 0.01 e in the median, and by about 0.3 e at most, in perchlorates, where our DFT code's match a calculation with all the electrons."}, "notes": ["A Bader charge is not an oxidation state: in a salt it's usually smaller, and in an alloy it also counts how the atoms share the space.", "Our own script averages the atoms' charges, and gives any maximum of the density on a bond between two like atoms of a non-metal or metalloid to those atoms.", "The values leave out spin–orbit coupling.", "The remaining notes are on the crystal's structure and ground state.", "In our tests on five chlorides and bromides, the gap in r²SCAN with a U was up to 1.5 eV too narrow.", "r²SCAN+U+rVV10 can choose the wrong magnetic order, or give one to a crystal that really has none.", "With a U, an order of the d orbitals can distort a crystal far more than it really does."], "caution": "The crystal's structure or ground state is in some doubt; see the notes after the results.", "structure": {"cell": {"a": 6.621, "b": 11.419, "c": 7.147, "beta": 90.71}, "sites": [["Tl", "2a", 0, 0, 0], ["Ni", "2b", 0, 0.6685, 0.5], ["V", "2b", 0, 0.3323, 0.5], ["Br", "4c", 0.1263, 0.5013, 0.7061], ["Br", "4c", 0.1853, 0.8176, 0.7043], ["Br", "4c", 0.1862, 0.1879, 0.7052]], "relaxed_in": "r²SCAN+U+rVV10 (U = 2.4 eV on Ni and 1 eV on V)", "starting_structure": "a calculated one from the Alexandria database"}, "values": {"mean_charges_e": {"Tl": 0.73, "Ni": 1.02, "V": 1.63, "Br": -0.56}, "mean_basin_volumes_Å3": {"Tl": 32.6, "Ni": 11.2, "V": 10.3, "Br": 35.1}}, "ground_state": {"method": "r²SCAN+U+rVV10", "program": "our DFT code", "energy_above_hull_meV_per_atom": 45, "magnetic_order": "antiferromagnetic"}, "notes_on_the_results": {"notes": ["The basins leave out 2% of the cell, where the density is under 0.001 electrons per bohr³.", "The remaining notes are on the crystal's structure and ground state.", "The crystal's relaxation began in space group P312 with 9 atoms in the primitive cell, and didn't keep that symmetry."]}, "run_times": {"this_property": ["Our DFT code, r²SCAN+U+rVV10 single point with Bader charges (18 atoms, 96 k-points, spin-polarised): 78 s on 16 vCPUs (Intel Xeon)."]}}